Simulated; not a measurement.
{"formula": "Cu3Mg(OH)6Cl2", "space_group": "P-3m1", "property": "the elastic constants, and the bulk, shear and Young's moduli, in HSE06+D3", "method": {"name": "small strains in HSE06, starting from the crystal as relaxed in HSE06+D3", "program": "dft", "run_in": "HSE06+D3", "as_run": ["The DFT code strained the relaxed crystal in HSE06+D3. Its stresses aren't corrected for its coarse k-mesh, since we make no such correction for a magnetic insulator."], "by_quantity": ["bulk modulus: HSE06+D3, Hill's mean"], "in_general": "The crystal is relaxed in HSE06, with D3 dispersion if its ground state is in HSE06+D3 or has layers, chains or molecules, and strained slightly along each independent direction, in its magnetic order. Each cell's atoms are relaxed on a coarse k-mesh, and r²SCAN's change of stress on a fine one corrects for that, except in magnetic, correlated or nearly gapless insulators. The moduli are Hill's means at 0 K. The DFT code relaxes the crystal and each strained cell's atoms, and gives the stresses. Our own scripts combine them and fit the constants."}, "notes": ["The DFT code strained the relaxed crystal in HSE06+D3. Its stresses aren't corrected for its coarse k-mesh, since we make no such correction for a magnetic insulator."], "values": {"bulk_modulus_in_HSE06+D3_in_GPa": 51, "shear_modulus_in_HSE06+D3_in_GPa": 30, "Young's_modulus_in_HSE06+D3_in_GPa": 76}, "structure": {"cell": {"a": 6.208, "c": 5.655}, "sites": [["Cu", "3e", 0.5, 0, 0], ["Mg", "1a", 0, 0, 0], ["O", "6i", 0.1754, 0.8246, 0.1594], ["H", "6i", 0.199, 0.801, 0.3245], ["Cl", "2d", "1/3", "2/3", 0.63]], "relaxed_in": "HSE06+D3", "starting_structure": "a measured one from the Crystallography Open Database"}, "notes_on_the_results": {"notes": ["Elastic constants in GPa (atoms relaxed under strains of about 1%, x along a and y in the plane of a and b): C₁₁ = 120, C₁₂ = 38.4, C₁₃ = 23.0, C₃₃ = 69.1, C₄₄ = 21.9, C₁₄ = −0.1.", "A polycrystal, by Hill's mean: bulk modulus 50.7 GPa, shear modulus 30.3 GPa, Young's modulus 75.9 GPa, Poisson's ratio 0.25."]}, "run_times": {"this_calculation": ["HSE06+D3 relaxation in a fixed cell for the elastic constants, 5 runs (18 atoms, 36 k-points, spin-polarised): from 47 s (5 steps) to 1.9 min (4 steps) on 16 vCPUs, summing to 6.0 min."]}}